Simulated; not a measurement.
{"formula": "YTh2B6C3", "space_group": "P6/mmm", "property": "relaxed structure and formation energy", "method": {"name": "r²SCAN", "program": "our DFT code", "known_error": "On alloys and other crystals with few anions or none in our tests, it missed measured formation enthalpies by 0.05 eV per atom and volumes by 1.5% on average. Its competing phases and elements may have used any of our builds. Put on one zero, their energies agreed within 0.13 meV per atom in nine of ten, but about one magnetic run in fifty ended in another state."}, "notes": ["A learned potential took the relaxation's first steps, and DFT finished it. No distortion of lower symmetry was looked for, except any that an order of spins or orbitals brings, so the crystal may be unstable against one.", "The values with spin–orbit coupling rest on a further run, with no atom moved. All the others leave it out. In our tests on ThN and ThTe, the coupling raised the formation energy by 0.01 eV per atom in our DFT code, but by 0.06 and 0.03 in VASP.", "The hull is built from a list of measured and predicted phases of these elements, in the same method. Most of those were relaxed by a learned potential and then loosely by DFT, which in a few left the potential's cell as it was.", "In our tests the cohesive energies of 22 transition metals missed by 0.4 eV per atom on average, and a compound carries its elements' errors in proportion.", "In our tests the cohesive energies of Th to Cm missed by up to 1 eV per atom.", "The states at the Fermi level are averaged over about 0.1 eV.", "Our list of phases has no other structure of this formula, so none was compared.", "Thorium has no stable isotope, so this crystal is radioactive."], "structure": {"cell": {"a": 6.678, "c": 3.697}, "sites": [["Y", "1a", 0, 0, 0], ["Th", "2c", "1/3", "2/3", 0], ["B", "6k", 0.2764, 0, 0.5], ["C", "3g", 0.5, 0, 0.5]], "relaxed_in": "r²SCAN", "before_relaxation": {"source": "a calculated one, made by putting other elements into a structure from the Materials Project or the Crystallography Open Database and relaxing it with the learned potential PET-OMat", "space_group": "P6/mmm", "cell": {"a": 6.667, "c": 3.703}, "sites": [["Y", "1a", 0, 0, 0], ["Th", "2c", "1/3", "2/3", 0], ["B", "6k", 0.2757, 0, 0.5], ["C", "3g", 0.5, 0, 0.5]]}}, "values": {"formation_energy_eV_per_atom": -0.628, "energy_above_hull_meV_per_atom": 0, "cohesive_energy_eV_per_atom": 6.96, "band_gap_eV": 0.0, "states_at_fermi_level_per_eV_per_atom": 0.23, "unenhanced_sommerfeld_coefficient_mJ_per_K2_per_mol_of_atoms": 0.54, "density_g_per_cm3": 7.6, "volume_Å3_per_atom": 11.9, "magnetic_order": "none", "formation_energy_with_spin_orbit_eV_per_atom": -0.624, "band_gap_with_spin_orbit_eV": 0.0, "states_at_fermi_level_with_spin_orbit_per_eV_per_atom": 0.23, "dimensions_of_bonding": 3, "is_polar": false, "nearest_neighbours_Å": {"B–C": 1.49, "Y–B": 2.61, "Th–C": 2.67}, "neighbours": {"Y": "12 B at 2.61 Å, 2 Y at 3.70 Å and 6 Th at 3.86 Å", "Th": "6 C at 2.67 Å, 12 B at 3.06 Å, 5 Th (2 at 3.70 and 3 at 3.86 Å) and 3 Y at 3.86 Å", "B": "1 C at 1.49 Å, 2 B at 1.85 Å and 2 Y at 2.61 Å", "C": "2 B at 1.49 Å (180° apart) and 4 Th at 2.67 Å"}, "lowest_mixture_of_other_formulas": [{"formula": "ThB2C", "space_group": "R-3m", "share_of_atoms": 0.667, "formation_energy_eV_per_atom": -0.591, "structure_is_from": "the Materials Project"}, {"formula": "YB2C", "space_group": "P4_2/mbc", "share_of_atoms": 0.333, "formation_energy_eV_per_atom": -0.611, "structure_is_from": "the Materials Project"}], "energy_above_that_mixture_meV_per_atom": -31}, "notes_on_the_results": {"notes": ["Through its 6 C, Th shares faces with 2 Th, edges with 3 Th, and corners with 6 Th (Th–C–Th 180°). That count leaves out Y and B.", "The formation energy is relative to hcp Y (ferromagnetic in r²SCAN, unlike the real metal; the moments lower that metal by about 40 meV per Y atom), fcc Th, α-rhombohedral B and graphite.", "No moments survive from a start with parallel spins."]}, "run_times": {"relaxation_and_ground_state": ["The learned potential PET-MAD, first guess at the structure, which DFT may not use (12 atoms): 23 s on 4 vCPUs (AMD EPYC).", "Our DFT code, r²SCAN single point, 3 runs (12 atoms): from 4 s (270 k-points, light settings) to 17 s (832 k-points) on 4 vCPUs, summing to 32 s.", "Our DFT code, r²SCAN single point (12 atoms, 270 k-points, spin-polarised, light settings): 4 s on 16 vCPUs (AMD EPYC).", "Our DFT code, r²SCAN relaxation (12 atoms, 360 k-points, 6 steps): 10 s on 4 vCPUs (Intel Xeon 6975P-C).", "Our DFT code, r²SCAN single point with band energies (12 atoms, 396 k-points, bands at 148 k-points): 21 s on 4 vCPUs (Intel Xeon Platinum 8259CL).", "Our DFT code, r²SCAN single point with density of states (12 atoms, 200 k-points, 1,600-point k-mesh for the density of states): 24 s on 4 vCPUs (Intel Xeon Platinum 8259CL).", "Our DFT code, r²SCAN+SOC single point with density of states (12 atoms, 200 k-points, 1,600-point k-mesh for the density of states): 3 s on one H100 GPU.", "Together these used 8.4 vCPU-minutes and 3 s of an H100."]}}